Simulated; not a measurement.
{"formula": "Ba3PdGa2", "space_group": "C2/c", "property": "electric field gradients and quadrupole couplings", "method": {"name": "r²SCAN", "program": "our DFT code", "known_error": "In our tests on 74 crystals, 83 quadrupole couplings of various elements lay typically 10% from the measured ones, and within 25% four times in five, though small ones can be far off."}, "notes": ["The gradients are for atoms at rest. Vzz is the tensor's principal value of largest size. A coupling is the size of eQVzz/h, for the isotope's tabulated quadrupole moment Q (Stone, IAEA, INDC(NDS)-0833, 2021). A site's number counts its element's sites in the structure's order.", "The gradient at Pd is what is left of large parts that cancel. In our repeats of gradients over 0.3 × 10²¹ V/m² that passed our other checks, our DFT code's and VASP's sizes differed by over a quarter at 3 of 36 sites of Pd and 12 of 55 of Pt."], "caution": "Some of these results are doubtful; see the notes after them.", "values": {"sites": {"Ba1": {"Vzz_1e21_V_per_m2": 5.31, "asymmetry": 0.49, "isotope": "137Ba", "quadrupole_coupling_size_MHz": 30.3, "highest_NQR_line_MHz": 15.7}, "Ba2": {"Vzz_1e21_V_per_m2": -7.51, "asymmetry": 0.68, "isotope": "137Ba", "quadrupole_coupling_size_MHz": 42.9, "highest_NQR_line_MHz": 23.0}, "Pd": {"Vzz_1e21_V_per_m2": -14.8, "asymmetry": 0.34, "isotope": "105Pd", "quadrupole_coupling_size_MHz": 236, "highest_NQR_line_MHz": 69.4}, "Ga": {"Vzz_1e21_V_per_m2": -7.4, "asymmetry": 0.27, "Vzz_axis": "at 23° to its shortest bond (to Ga)", "isotope": "69Ga", "quadrupole_coupling_size_MHz": 30.6, "highest_NQR_line_MHz": 15.5}}}, "structure": {"cell": {"a": 10.732, "b": 11.032, "c": 7.062, "beta": 104.57}, "sites": [["Ba", "4e", 0, 0.0896, 0.25], ["Ba", "8f", 0.1589, 0.3932, 0.0604], ["Pd", "4e", 0, 0.7911, 0.25], ["Ga", "8f", 0.1692, 0.2891, 0.584]], "relaxed_in": "r²SCAN", "starting_structure": "a guess, made by putting other elements into another crystal's structure, and relaxing or resizing it with learned potentials"}, "ground_state": {"method": "r²SCAN", "program": "our DFT code", "energy_above_hull_meV_per_atom": 15, "magnetic_order": "none"}, "notes_on_the_results": {"notes": ["By Löwdin's projections, Ga's p orbital along the axis of Vzz holds 0.83 electrons, and the two across it 0.75 each on average. These counts move charge from anions to cations, so they compare only between sites with like neighbours, and to about 0.03 electron. In our tests an imbalance of under 0.2 electron followed the gradient poorly.", "At Ba1, Ba2 and Pd, a coarser mesh of k-points may change the gradient by up to a quarter, or by 0.04 × 10²¹ V/m² where it is small."]}, "run_times": {"this_property": ["Our DFT code, r²SCAN single point with electric field gradients, 2 runs (12 atoms): 19 s (240 k-points) and 25 s (480 k-points) on 16 vCPUs (AMD EPYC).", "Our DFT code, r²SCAN single point (12 atoms, 240 k-points): 25 s on 16 vCPUs (AMD EPYC).", "Together these used 18 vCPU-minutes."]}}